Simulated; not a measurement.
{"series": "Capture at the (0/-1) level of H_i in wurtzite GaN, alone and with a neighbouring defect", "what_changes": "the neighbour", "about": "These values are gathered from the members' own records, and the series may have further members that aren't given here. A pair of members is compared in the methods that have both. The methods disagree on it if two put it in opposite orders, each by more than any stated margin, and it's otherwise too close to tell if one is within that margin. Signs are counted likewise. A percentage is null where the mean size is within the margin. Agreement between methods doesn't show that they're right.", "quantities": [{"quantity": "the level above the valence band, in eV", "methods_and_checks": ["DFT, in supercells of 120 to 224 sites, with the screened hybrid HSE06, r²SCAN with 1/ε∞ of exact exchange (DD-r²SCAN), the middle-range hybrid HISS and plain r²SCAN. Each has its own band edges and its own curves, along the line between the two charges' minima. A small v is a vacancy. HSE06's levels passed their lab check, missing 55 measured ones, mostly in Si, Ge and GaN, by 0.13 eV on average (10% of the gap), while HISS's and r²SCAN's failed it. HSE06's differences within a host missed by 0.14 eV, nearly their own mean size, its only three in oxides were about 0.4 eV too shallow, and no gate oxide or silicon nitride was checked."], "members": [{"member": "H_i", "note": "0 is never the stable charge.", "HSE06": 2.01, "DD-r²SCAN": 2.25, "HISS": 2.4}, {"member": "v_Ga–H_i", "note": "Its own record has further notes.", "HSE06": 1.3, "DD-r²SCAN": 1.6, "HISS": 1.75}, {"member": "Li_Ga–H_i", "HSE06": 0.55, "DD-r²SCAN": 0.83, "HISS": 0.95, "r²SCAN": 0.21}, {"member": "Al_Ga–H_i", "note": "0 is never the stable charge. Its own record has further notes.", "HSE06": 1.9, "DD-r²SCAN": 2.13, "HISS": 2.26}, {"member": "Sc_Ga–H_i", "note": "0 is never the stable charge. Its own record has further notes.", "HSE06": 1.59, "DD-r²SCAN": 1.81, "HISS": 1.9, "r²SCAN": 1.09}]}, {"quantity": "the mean of the two charges' relaxation energies, in eV", "methods_and_checks": ["DFT, in supercells of 120 to 224 sites, with the screened hybrid HSE06, r²SCAN with 1/ε∞ of exact exchange (DD-r²SCAN), the middle-range hybrid HISS and plain r²SCAN. Each has its own band edges and its own curves, along the line between the two charges' minima. A small v is a vacancy. These missed their lab check: 20 in HSE06, mostly in GaN, were too large by 0.17 eV on average (53% of their mean), as an offset and not a factor, though changes within a host were good to 28%."], "members": [{"member": "H_i", "note": "0 is never the stable charge.", "HSE06": 0.97, "DD-r²SCAN": 1.02, "HISS": 1.13, "r²SCAN": 0.85}, {"member": "v_Ga–H_i", "note": "Its own record has further notes.", "HSE06": 0.53, "DD-r²SCAN": 0.61, "HISS": 0.73, "r²SCAN": 0.36}, {"member": "Li_Ga–H_i", "note": "HSE06's, DD-r²SCAN's and r²SCAN's rest on an extended curve.", "HSE06": 0.59, "DD-r²SCAN": 0.66, "r²SCAN": 0.21}, {"member": "Al_Ga–H_i", "note": "0 is never the stable charge. Its own record has further notes.", "HSE06": 1.03, "DD-r²SCAN": 1.08, "HISS": 1.19, "r²SCAN": 0.9}, {"member": "Sc_Ga–H_i", "note": "0 is never the stable charge. Its own record has further notes.", "HSE06": 0.94, "DD-r²SCAN": 0.99, "HISS": 1.1, "r²SCAN": 0.79}]}, {"quantity": "the classical barrier to capturing an electron, in eV, where the level is in the gap and the curves give one under 2.5", "methods_and_checks": ["DFT, in supercells of 120 to 224 sites, with the screened hybrid HSE06, r²SCAN with 1/ε∞ of exact exchange (DD-r²SCAN), the middle-range hybrid HISS and plain r²SCAN. Each has its own band edges and its own curves, along the line between the two charges' minima. A small v is a vacancy. These missed their lab check: half of 16 in HSE06 were 0.12 to 2.3 eV where the measured activation energy is under 0.09, so a high one doesn't show that the real capture is slow."], "members": [{"member": "H_i", "note": "0 is never the stable charge.", "HSE06": 0.0, "DD-r²SCAN": 0.02, "HISS": 0.04, "r²SCAN": 0.0}, {"member": "v_Ga–H_i", "note": "Its own record has further notes. HSE06's is 0.8 to 1.5, by where the extension begins. DD-r²SCAN's, HISS's and r²SCAN's rest on an extended curve. In HSE06 the range of the electron's barrier includes an extension from a point at which two orbitals seem to mix, which tends to be too high."}, {"member": "Li_Ga–H_i"}, {"member": "Al_Ga–H_i", "note": "0 is never the stable charge. Its own record has further notes.", "HSE06": 0.01, "DD-r²SCAN": 0.03, "HISS": 0.05, "r²SCAN": 0.0}, {"member": "Sc_Ga–H_i", "note": "0 is never the stable charge. Its own record has further notes.", "HSE06": 0.06, "r²SCAN": 0.03}]}, {"quantity": "the classical barrier to capturing a hole, in eV, where the level is in the gap and the curves give one under 2.5", "methods_and_checks": ["DFT, in supercells of 120 to 224 sites, with the screened hybrid HSE06, r²SCAN with 1/ε∞ of exact exchange (DD-r²SCAN), the middle-range hybrid HISS and plain r²SCAN. Each has its own band edges and its own curves, along the line between the two charges' minima. A small v is a vacancy. These missed their lab check: half of 16 in HSE06 were 0.12 to 2.3 eV where the measured activation energy is under 0.09, so a high one doesn't show that the real capture is slow."], "members": [{"member": "H_i", "note": "0 is never the stable charge. r²SCAN's rests on an extended curve."}, {"member": "v_Ga–H_i", "note": "Its own record has further notes. HISS's and r²SCAN's rest on an extended curve. In HSE06 the carrier moves to other atoms on the way to the valence band, and the curves follow it."}, {"member": "Li_Ga–H_i", "note": "HSE06's, DD-r²SCAN's, HISS's and r²SCAN's rest on an extended curve.", "HSE06": 0.0, "DD-r²SCAN": 0.04, "HISS": 0.02, "r²SCAN": 0.0}, {"member": "Al_Ga–H_i", "note": "0 is never the stable charge. Its own record has further notes. HSE06's and DD-r²SCAN's rest on an extended curve."}, {"member": "Sc_Ga–H_i", "note": "0 is never the stable charge. Its own record has further notes. HSE06's, DD-r²SCAN's and r²SCAN's rest on an extended curve."}]}]}